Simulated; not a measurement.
{"formula": "CdGa4As4Se", "space_group": "R3m", "property": "point defect", "of": {"defect": "Cd vacancy"}, "method": {"name": "HSE06 supercell at one k-point, with the atoms held where r²SCAN left them after a search in PBEsol, and corrected for its size", "program": "VASP 6.6.1, with our DFT code for the band gap and the permittivities, our DFT code for the step to the valence-band top, and pydefect 0.10.1 for the correction", "known_error": "This sort of defect wasn't checked systematically, but donors' levels deeper than 0.1 eV were 0.3 eV from measured ones on average, and anion vacancies' 0.5 eV; it binds localised holes less deeply than our study in r²SCAN, by up to 2 eV in the widest gaps. Any check of this hybrid's levels against measurement, here or in the notes, used r²SCAN's step from the supercell's highest filled level to the valence-band top. None was repeated with the hybrid's own step, which is used here. That step is calculated in our DFT code, and is taken to be the same in VASP."}, "notes": ["Charges from +2 to −2 were calculated, in a supercell of 70 atoms whose images lie 10.7 Å apart. There, at one mean-value k-point, away from Γ, VASP relaxed 22 defect structures with PBEsol, and then, with r²SCAN, the best at each charge that the defect held. A relaxation stops, often at its first step in the second functional, once it is predicted to gain under 4 meV more in the first or 8 meV in the second, and that gain is counted. One that runs out of steps may have up to 50 meV left. The size correction (after Kumagai and Oba) uses a static permittivity of 13.3 to 13.4 by axis.", "At a charge of 0 or above, the vacancy's holes can bond the anions around it in many ways. So further starting structures brought those anions together, or moved one towards the empty site. The most promising new structures, if any, were also relaxed in r²SCAN, and count where it finds them clearly lower. A still lower one isn't ruled out."], "values": {"host_band_gap_eV": 1.11, "stable_charges": [0, -1, -2], "further_charges_may_be_stable": true, "transition_levels": [{"charges": "0/-1", "above_valence_band_eV": null, "below_conduction_band_eV": null}, {"charges": "-1/-2", "above_valence_band_eV": 0.48, "below_conduction_band_eV": 0.63}]}, "structure": {"cell": {"a": 4.042, "c": 50.452}, "sites": [["Cd", "3a", 0, 0, 0], ["Ga", "3a", 0, 0, 0.1964], ["Ga", "3a", 0, 0, 0.4004], ["Ga", "3a", 0, 0, 0.5941], ["Ga", "3a", 0, 0, 0.7984], ["As", "3a", 0, 0, 0.0513], ["As", "3a", 0, 0, 0.2453], ["As", "3a", 0, 0, 0.4493], ["As", "3a", 0, 0, 0.8473], ["Se", "3a", 0, 0, 0.6422]], "relaxed_in": "r²SCAN", "starting_structure": "a calculated one from the Materials Project"}, "ground_state": {"method": "r²SCAN", "program": "our DFT code", "energy_above_hull_meV_per_atom": 24, "magnetic_order": "none"}, "notes_on_the_results": {"notes": ["VASP then ran HSE06 on three of the defect's structures and on the perfect cell, with the atoms held. Those are the states that were stable in r²SCAN or might become so. The valence-band top is the perfect cell's highest level, moved by HSE06's own step from its k-point to the true top, and the gap of 1.1 eV is HSE06's by our DFT code. The step from the perfect cell's highest filled level to the valence-band top is 0.24 eV, by two HSE06 runs in our DFT code on r²SCAN's structures: the perfect supercell at its one k-point, and the crystal's own cell on a k-mesh. Having only one k-point shifts that level, usually downwards through the exact exchange, and counting the step from it cancels that error.", "A hybrid can put a charge's structures and spins in another order than r²SCAN does, and tends to favour bonds between anions. So any other one that r²SCAN had relaxed was to be repeated too, if by r²SCAN's differences of energy it would come within 0.2 eV of being stable in HSE06, within 0.5 eV at a charge that HSE06 hadn't yet run, or within 0.8 eV where it has more such bonds than r²SCAN's choice. That added one run, at a charge of 0, but that changes none of the stable states. One further state at a charge of 0 was left out, since r²SCAN holds its carriers only loosely. It may be stable all the same.", "As the Fermi level rises through the gap, the defect's charge goes from 0 to −1, then −2. (0/−1) isn't settled: at a charge of 0, a further hole may well be held like the one before it, but this method can't show by how much. (−1/−2) lies 0.48 eV above the valence-band top and 0.63 eV below the conduction-band bottom. It isn't known whether the defect can turn positive.", "Counting from the valence-band top, the study from r²SCAN's energies, in the same gap, has (0/−1) not settled; (−1/−2) at 0.46 eV. That study's energy at a charge of −1 isn't plain r²SCAN's, whose self-interaction tends to spread a carrier. The trapped hole's energy is taken from its orbital, as calculated in the same structure without that carrier.", "At a charge of −2, its nearest As (at first 2.59 Å away) moves about 0.25 Å inwards, and its 3 nearest Se (at first 2.64 Å away) move about 0.3 Å inwards. At a charge of −1, with one unpaired electron and 68% of the atoms' spin on one As, its nearest As (at first 2.59 Å away) moves about 0.15 Å outwards, and its 3 nearest Se (at first 2.64 Å away) move about 0.3 Å inwards.", "With self-interaction taken out, the study in r²SCAN traps a hole 0.46 eV from the valence-band top, at a charge of −1. Methods can differ by half an eV or more on such a carrier, even on one structure.", "The remaining notes are on the crystal's structure and ground state.", "At its size, the gap in r²SCAN is typically 20 to 40% too narrow, by our tests, and can be under half the real one."]}, "run_times": {"this_property": ["Our DFT code, r²SCAN single point (10 atoms, 49 k-points): 10 s on 4 vCPUs (AMD EPYC).", "Our DFT code, HSE06 single point with band energies (10 atoms, 100 k-points, bands at 1 k-point): 60 min on 16 vCPUs (AMD EPYC).", "Our DFT code, r²SCAN single point with band energies (10 atoms, 100 k-points, bands at 4 k-points): 12 s on 4 vCPUs (AMD EPYC).", "Our DFT code, r²SCAN DFPT Γ-point phonons, permittivity and Born charges with their ground state (10 atoms, 196 k-points, further k-points of its own for the field's response): 2.5 min on 16 vCPUs (AMD EPYC).", "pydefect, finite-size charge corrections, 26 runs: 2 to 4 s each on 4 vCPUs (AMD EPYC), summing to 61 s.", "Our DFT code, HSE06 single point of the perfect supercell for the step to the valence-band top (70 atoms, 1 k-point): 22 s on 16 vCPUs (Intel Xeon).", "Our DFT code, HSE06 single point with band edges for the step to the valence-band top (10 atoms, 98 k-points): 14 s on 16 vCPUs (Intel Xeon).", "Its runs, timed or not, include those on the perfect crystal, and the semilocal search for the defect's structures."]}}